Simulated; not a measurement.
{"title": "On bare hexagonal La₂O₃(0001), WF₆ converts the oxide: one La atom leaves with F ligands, and the rest of the reagent stays", "sort": "conversion", "process": "A model of a step in thermal atomic layer etching. Materials and reagents are varied systematically, so this pair needn't be a known or workable etch.", "surface": "bare hexagonal La₂O₃(0001). The reacting atom is one of the top La atoms, chosen for its low coordination. It starts with 6 O as neighbours.", "notation": "Each energy is that of its equation's right side less the left, so it's negative where energy is released. What isn't in square brackets is a gas.", "series": [{"series": "On oxides, WF₆ converts the oxide: a metal atom leaves with F ligands, and the rest of the reagent stays", "what_changes": "the surface", "here": "bare hexagonal La₂O₃(0001)"}, {"series": "On bare hexagonal La₂O₃(0001), a reagent converts the oxide: one La atom leaves with F ligands, and the rest of the reagent stays", "what_changes": "the reagent", "here": "WF₆"}], "method": {"slab": "The slab was cut from the bulk crystal, with 2 layers of five planes, of which the lowest is held. Its back is bare and relaxed. For this record DFT relaxed all but the 45 held atoms of the slab's 90 (La₃₆O₅₄), in a periodic cell of 11.79 by 11.79 Å at 120° (1.20 nm²) that is 30 Å high.", "dft": "Plane-wave PAW DFT in our DFT code, with a cutoff of 570 eV (around which the plane waves fade out), a 2×2 mesh of k-points shifted from Γ by 0.5 and 0.5 of a step, Gaussian smearing of 0.02 eV and a dipole correction. Each gas is one molecule in a box, at the same cutoff. Structures were converged on r²SCAN+rVV10's own forces, to 0.03 eV/Å unless a doubt says otherwise, by our optimiser, in which a learned potential only chooses the next point. Each energy is then a single point with a search for lower electronic states, magnetic ones included. The values in HSE06-D3(BJ), rev-vdW-DF2, RPBE and ωB97M-V are such single points on r²SCAN+rVV10's structures, and not those methods' own minima or saddles. RPBE has no dispersion term, so can put a state that dispersion binds, as it does a large adsorbed molecule, far too high.", "search": "Each changed surface was searched with the potential PET-MAD-S 1.6, learned from r²SCAN without spin, with D3(BJ) added, in 432 relaxations from random starts, short hot dynamics, ligands placed anew and hops of anions. Only forms in which every ligand is whole and bonded to some metal atom or the new centre, and no other metal atom has moved by over 1.6 Å, were counted. Those counts include a deeper search, from new starts and with more moves of anions, for the surface with 1 W in place of its La atom, and 3 F adsorbed. Molecules' shapes and spins were searched with the learned potential OrbMol-v2. DFT relaxed the lowest one or few of each, and its own lowest is given. A lower form may exist."}, "known_errors": ["This sort of step hasn't been checked against measurements on surfaces.", "A search with twice the effort and another seed led DFT to a form of one of the changed surfaces over 0.1 eV lower in 11 of 46 repeated cases (by up to 1.33 eV). Those repeats were made without any deeper search. On halides, slabs with 1.5 to 2.1 times the atoms changed 12 cases' energies by 0.076 eV on average (2.1% of their mean size), and by at most 0.22. VASP, on the same structures and where it found the same total moments, changed 26 cases' energies by 0.035 eV on average (1.3% of their mean size), and by at most 0.18. A finer k-mesh changed 24 cases' energies by 0.007 eV on average (0.2% of their mean size), and by at most 0.08.", "With two or more ligands on the atom, one search alone can miss a far lower form. ", "Molecules and crystals passed our check of the changes between like cases, against measured or tabulated enthalpies, which include the vibrations that these energies lack. r²SCAN+rVV10's mean errors, with their shares of the enthalpies' mean size, were 0.17 eV (5%) for 19 sublimations of halides, 0.10 eV (9%) for 13 gaseous dimers and adducts, 0.31 eV (33%) for 9 gas reactions that each exchange two to four F for Cl (half of it from InF₃ alone) and 0.33 eV (35%) for 4 reactions that form gaseous acetylacetonates. In the first two groups its values mostly lie above the enthalpies. On r²SCAN+rVV10's structures the four shares were 4, 8, 50 and 52% in HSE06-D3(BJ); 11, 10, 39 and 46% in rev-vdW-DF2; 43, 42, 41 and 53% in RPBE; 4, 5, 35 and 24% in ωB97M-V.", "Energies are electronic ones, extrapolated to no smearing, with no zero-point, thermal or entropy terms and no spin–orbit coupling. They hold for this slab and coverage, and the slab's size wasn't varied for this case.", "These are differences between minima. No barrier was calculated, nor any decomposition of the ligands, and each gas is the one written molecule, though some would condense or form larger ones.", "A conversion counts from the free reagent and the bare surface, so it includes the binding of all that stays. The merely adsorbed reagent may lie far lower, so a negative value doesn't show that the oxide is etched."], "values": [{"quantity": "energy of the conversion", "definition": "[the starting surface] + WF₆ → [the surface with 1 W in place of its La atom, and 3 F adsorbed] + LaF₃", "eV": {"r²SCAN+rVV10": -3.74, "HSE06-D3(BJ)": -3.83, "rev-vdW-DF2": -3.56, "RPBE": -3.71, "ωB97M-V": -3.85}, "agreement": "The 4 methods with dispersion agree on the sign, and span 0.29 eV, or 8% of r²SCAN+rVV10's value. RPBE, without dispersion, has the same sign as r²SCAN+rVV10."}], "states": {"about": "All of these are r²SCAN+rVV10's, unless a key names another method. An atom's number is its place in the cell, and a bonded neighbour is any atom within about 1.3 times the sum of the covalent radii. A slab's gap and edges are those of the whole thin slab at its k-points, surface states and underside included, so they aren't the material's own. Those points omit Γ, so they can overstate even the slab's gap, and serve only to compare states. Where a molecule has no bound empty level, its LUMO is a state of its box. The dipole is the whole cell's, and is positive where its positive end is on top. Numbers differ from state to state. Positions are those of the reacting atom, its ligands and their bonded neighbours, or of the atoms around a vacancy, with the vacuum along +z.", "each": [{"state": "the starting surface", "formula": "La₃₆O₅₄", "bonded_neighbours_Å": {"La78": "O87 2.35, O90 2.35, O86 2.35, O69 2.72, O70 2.72, O72 2.72"}, "bonds_that_tie_it_to_the_surface_Å": {"La78": [2.35, 2.35, 2.35, 2.72, 2.72, 2.72]}, "bader_charges_e": {"La78": 2.09}, "gap_eV": {"r²SCAN+rVV10": 4.45, "HSE06-D3(BJ)": 5.39}, "band_edges_from_the_vacuum_eV": {"r²SCAN+rVV10": {"highest_filled": -5.74, "lowest_empty": -1.29}, "HSE06-D3(BJ)": {"highest_filled": -6.37, "lowest_empty": -0.98}}, "dipole_e_Å": 0.01, "positions_Å": "O69 0.00 6.80 14.16; O70 1.96 10.20 14.16; O72 3.92 6.80 14.16; La78 1.96 7.94 15.67; O86 1.96 5.67 16.27; O87 0.00 9.07 16.27; O90 3.92 9.07 16.27"}, {"state": "WF₆", "formula": "WF₆", "bonded_neighbours_Å": {"W1": "F2 1.84, F3 1.84, F7 1.84, F5 1.84, F4 1.84, F6 1.84"}, "bader_charges_e": {"W1": 3.51, "F7": -0.58}}, {"state": "the surface with 1 W in place of its La atom, and 3 F adsorbed", "formula": "La₃₅WO₅₄F₃", "other_starts_relaxed_by_dft_lie_higher_by_eV": [0.0, 0.07, 0.07, 0.07, 0.14], "bonded_neighbours_Å": {"W90": "O85 1.79, O89 1.86, O86 1.86, O72 1.96, O69 1.96"}, "bonds_that_tie_it_to_the_surface_Å": {"W90": [1.79, 1.86, 1.86, 1.96, 1.96]}, "ligands'_bonds_to_metal_atoms_Å": ["F: F91–La73 2.58, F91–La74 2.54, F91–La77 2.54", "F: F92–La73 2.59, F92–La75 2.48, F92–La76 2.62", "F: F93–La73 2.59, F93–La78 2.62, F93–La80 2.49"], "bader_charges_e": {"W90": 3.0, "F91": -0.82, "F92": -0.83, "F93": -0.83, "sum over the ligands": -2.47}, "gap_eV": {"r²SCAN+rVV10": 3.51, "HSE06-D3(BJ)": 4.51}, "band_edges_from_the_vacuum_eV": {"r²SCAN+rVV10": {"highest_filled": -5.55, "lowest_empty": -2.04}, "HSE06-D3(BJ)": {"highest_filled": -6.15, "lowest_empty": -1.64}}, "dipole_e_Å": 0.09, "positions_Å": "O69 0.60 7.08 14.46; O72 3.33 7.10 14.46; La73 1.96 1.09 16.14; La74 0.15 4.53 15.85; La75 -1.79 8.10 15.84; La76 0.09 11.23 15.74; La77 3.80 4.52 15.85; La78 3.84 11.25 15.74; La80 5.69 8.11 15.84; O85 1.97 6.27 16.75; O86 0.61 8.82 16.38; O89 3.30 8.83 16.38; W90 1.96 7.73 15.72; F91 1.97 3.43 17.23; F92 -1.84 10.18 17.19; F93 5.75 10.20 17.18"}, {"state": "LaF₃", "formula": "LaF₃", "bonded_neighbours_Å": {"La1": "F2 2.10, F3 2.10, F4 2.10"}, "bader_charges_e": {"La1": 2.24, "F2": -0.75, "F3": -0.75, "F4": -0.75}, "homo_lumo_gap_eV": {"r²SCAN+rVV10": 6.68, "HSE06-D3(BJ)": 7.44}, "positions_Å": "La1 7.54 7.91 7.93; F2 6.81 6.42 6.63; F3 8.09 9.68 6.93; F4 8.99 7.22 9.28"}]}, "run_times": ["r²SCAN+rVV10 relaxation in our DFT code, with the learned potential PET-MAD choosing the steps, 7 runs (90 to 93 atoms): 78 to 652 s each on 16 vCPUs (AMD EPYC, Intel Xeon).", "r²SCAN+rVV10 single point in our DFT code, with a search for lower electronic states, 7 runs (90 to 93 atoms): 175 to 604 s each on 16 vCPUs (AMD EPYC, Intel Xeon).", "search for low forms with the learned potential PET-MAD and D3(BJ), 4 runs (92 to 93 atoms): 963 to 3,362 s each on 16 vCPUs (AMD EPYC, Intel Xeon).", "search for low forms with the learned potential PET-MAD and D3(BJ) (90 atoms): 1,950 s on 32 vCPUs (AMD EPYC).", "rev-vdW-DF2 single point in our DFT code, with a search for lower electronic states, 2 runs (90 to 93 atoms): 117 to 205 s each on 16 vCPUs (AMD EPYC, Intel Xeon).", "RPBE single point in our DFT code, with a search for lower electronic states, 2 runs (90 to 93 atoms): 113 to 204 s each on 16 vCPUs (AMD EPYC, Intel Xeon).", "HSE06-D3(BJ) single point in our DFT code, with a search for lower electronic states (90 atoms): 36 s on one H200.", "ωB97M-V single point in our DFT code, with a search for lower electronic states (90 atoms): 90 s on one H200.", "search for a molecule's low forms with the learned potential OrbMol-v2, 2 runs (4 to 7 atoms): 17 to 25 s each on 8 vCPUs (AMD EPYC).", "r²SCAN+rVV10 relaxation of a molecule in our DFT code, with the learned potential OrbMol-v2 choosing the steps, 2 runs (4 to 7 atoms): 17 to 30 s each on 16 vCPUs (AMD EPYC).", "r²SCAN+rVV10 single point of a molecule in our DFT code, with a search for lower electronic states, 2 runs (4 to 7 atoms): 30 to 41 s each on 8 vCPUs (AMD EPYC).", "rev-vdW-DF2 single point of a molecule in our DFT code, with a search for lower electronic states, 2 runs (4 to 7 atoms): 22 to 24 s each on 8 vCPUs (AMD EPYC).", "RPBE single point of a molecule in our DFT code, with a search for lower electronic states, 2 runs (4 to 7 atoms): 13 to 15 s each on 8 vCPUs (AMD EPYC).", "HSE06-D3(BJ) single point of a molecule in our DFT code, with a search for lower electronic states (7 atoms): 8 s on one H200.", "ωB97M-V single point of a molecule in our DFT code, with a search for lower electronic states (7 atoms): 12 s on one H200.", "HSE06-D3(BJ) single point in our DFT code, with a search for lower electronic states (93 atoms): 1,495 s on 16 vCPUs (Intel Xeon).", "a run of our DFT code that needed more memory (93 atoms): 1,356 s on 16 vCPUs (AMD EPYC).", "ωB97M-V single point in our DFT code, with a search for lower electronic states (93 atoms): 4,294 s on 32 vCPUs (AMD EPYC 9755).", "HSE06-D3(BJ) single point of a molecule in our DFT code, with a search for lower electronic states (4 atoms): 27 s on 8 vCPUs (AMD EPYC).", "ωB97M-V single point of a molecule in our DFT code, with a search for lower electronic states (4 atoms): 84 s on 8 vCPUs (AMD EPYC)."]}